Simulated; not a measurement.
{"formula": "Sr3Al2Ge2", "space_group": "Immm", "property": "dilute substitutional solute", "of": {"solute": "B", "on_the_site_of": "Ge"}, "method": {"name": "r²SCAN supercell, relaxed in a fixed cell and corrected for its strain", "program": "dft", "known_error": "In pure non-magnetic metals, plain r²SCAN missed 22 measured heats of solution by 0.13 eV on average and up to 0.5, 32 changes of volume by 0.6 Å³ and up to 3.8, with transition metals' the worst, and 18 bindings with a vacancy by 0.07 eV and up to 0.2, and all three heats at saturation were 0.3 to 0.7 eV too high; no compound was checked."}, "notes": ["One atom of B took the place of one of Ge in a supercell of 56 atoms that repeats every 9.7 Å, and the atoms were relaxed in the fixed cell."], "structure": {"cell": {"a": 4.234, "b": 4.87, "c": 19.234}, "sites": [["Sr", "2a", 0, 0, 0], ["Sr", "4j", 0.5, 0, 0.1844], ["Al", "4i", 0, 0, 0.4336], ["Ge", "4j", 0.5, 0, 0.3595]], "relaxed_in": "r²SCAN", "starting_structure": "a calculated one from the Materials Project"}, "values": {"replaces": "Ge", "heat_of_solution_from_its_element_eV": 1.11, "chemical_potential_of_the_replaced_atom_for_that_heat_from_its_element_eV": -1.37, "heat_of_solution_at_saturation_eV": 1.67, "change_of_volume_Å3_per_solute_atom": -12.6}, "ground_state": {"method": "r²SCAN", "program": "dft", "energy_above_hull_meV_per_atom": 0, "magnetic_order": "none"}, "notes_on_the_results": {"notes": ["Its heat of solution on Ge is 1.11 eV, counted from α-rhombohedral B (space group R-3m). That is for the growth of the host that favours the solute most, with a chemical potential, counted from the element at 0 K, of −1.37 eV for Ge, in equilibrium with solid Sr₂Ge from the Materials Project and solid SrAl₂ from the Materials Project. At saturation the heat on Ge is 1.67 eV, with chemical potentials, counted from the elements at 0 K, of −0.57 eV for B and −1.37 eV for Ge, in equilibrium with solid Sr₂Ge from the Materials Project, solid SrAl₂ from the Materials Project and solid SrB₆ from the Materials Project. The higher the heat at saturation, the less dissolves there. The other elements' sites weren't calculated, and may be cheaper.", "Relaxing moves the nearest atoms: 2 Al by 0.26 Å inwards. The B ends 0.17 Å off the site, and as nearest neighbours has 2 Al at 2.19 Å. By the cell's stress and the host's bulk modulus, each atom of B would shrink the crystal by 12.6 Å³, or 44% of a mean atom's volume. This state has no moments, and no run started with one on the solute.", "No site between the atoms was calculated, and B usually prefers one in a metal. The cell was relaxed again after the B had been pushed 0.3 Å off its place, so that no symmetry could hold it. That gained no more than 0.02 eV. A lower form may still have been missed. Zero-point motion and the entropy of vibrations are left out."]}, "run_times": {"this_property": ["Choice of a supercell: 3 s on 16 vCPUs (AMD EPYC).", "r²SCAN single point, 4 runs: from 26 s (7 atoms, 864 k-points) to 2.1 min (56 atoms, 108 k-points) on 16 vCPUs (AMD EPYC), summing to 3.5 min.", "r²SCAN relaxation in a fixed cell, 3 runs (56 atoms, 16 k-points): from 41 s (4 steps) to 66 s (5 steps) on 16 vCPUs (AMD EPYC), summing to 2.6 min.", "Together these used 98 vCPU-minutes.", "Its runs, timed or not, include those on the perfect crystal, but not any shared ones behind its elements' energies and its competing phases."]}}